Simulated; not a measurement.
{"formula": "CdF2", "space_group": "Fm-3m", "property": "relaxed structure and ground state", "method": {"name": "BLYP", "program": "dft", "in_general": "The crystal is relaxed with density functional theory in a plane-wave PAW code, using BLYP, a GGA functional, with spin. DFT starts from a learned potential's guess (PET-MAD or PET-OMat) where that lies near the starting structure, and from the starting structure too where the guess goes far. A few collinear magnetic orders are tried wherever a moment survives, and the relaxation keeps the starting symmetry unless such an order lowers it. All this is at 0 K, for perfectly ordered crystals, without zero-point energy, spin–orbit coupling, a Hubbard U or long-range dispersion forces."}, "values": {"volume_Å3_per_atom": 14.11, "density_g_per_cm3": 5.9, "formation_energy_eV_per_atom": -2.241, "band_gap_eV": 2.84, "least_direct_gap_eV": 3.41, "magnetic_order": "none"}, "structure": {"cell": {"a": 5.533}, "sites": [["Cd", "4a", 0, 0, 0], ["F", "8c", 0.25, 0.25, 0.25]], "relaxed_in": "BLYP", "starting_structure": "a measured one from the Crystallography Open Database", "before_relaxation": {"space_group": "Fm-3m", "cell": {"a": 5.388}, "sites": [["Cd", "4a", 0, 0, 0], ["F", "8c", 0.25, 0.25, 0.25]]}}, "measured": ["Measured at an unlisted temperature: a = 5.388 Å (Wyckoff, Crystal Structures, volume 1, 1963; COD 9009006). The relaxed volume is 8.3% larger."], "notes_on_the_results": {"notes": ["Relaxed CdF₂: space group Fm-3m, 3 atoms in the primitive cell, 14.11 Å³ per atom, 5.90 g/cm³", "Neighbours: Cd has 8 F at 2.40 Å [CdF₈ cube]. F has 4 Cd at 2.40 Å. The shortest Cd–Cd distance is 3.91 Å.", "Formation energy: −2.241 eV per atom, from hcp Cd (space group P6_3/mmc) and F₂ molecules.", "Magnetism: no moments survive from a start with parallel spins.", "Band gap (BLYP): 2.84 eV, indirect, from W to Γ. The least direct gap is 3.41 eV, at Γ."]}, "run_times": {"this_calculation": ["BLYP single point, 2 runs (3 atoms): 1 s (1,024 k-points) and 3 s (6×6×6 k-mesh, spin-polarised) on 4 vCPUs (Intel Xeon).", "BLYP relaxation (3 atoms, 6×6×6 k-mesh, 7 steps): 7 s on 4 vCPUs (Intel Xeon).", "BLYP single point with band energies, 2 runs (3 atoms, 6×6×6 k-mesh): 1 s (bands at 68 k-points) and 1 s (bands at 15 k-points) on 4 vCPUs (Intel Xeon).", "Together these used 52 vCPU-seconds."]}}